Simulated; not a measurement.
{"formula": "Ba8RhAu2In", "space_group": "P2/m", "property": "relaxed structure and formation energy", "method": {"name": "r²SCAN", "program": "dft", "known_error": "On alloys and other crystals with few anions or none in our tests, it missed measured formation enthalpies by 0.05 eV per atom and volumes by 1.5% on average. Its competing phases and elements may have used any of our builds. Put on one zero, their energies agreed within 0.13 meV per atom in nine of ten, but about one magnetic run in fifty ended in another state."}, "notes": ["DFT took every step of the relaxation. No distortion of lower symmetry was looked for, except any that an order of spins or orbitals brings, so the crystal may be unstable against one.", "The values with spin–orbit coupling rest on a further run, with no atom moved. All the others leave it out.", "The hull is built from a list of measured and predicted phases of these elements, in the same method. Most of those were relaxed by a learned potential and then loosely by DFT, which in a few left the potential's cell as it was.", "In our tests the cohesive energies of 22 transition metals missed by 0.4 eV per atom on average, and a compound carries its elements' errors in proportion.", "The states at the Fermi level are averaged over about 0.1 eV.", "A label such as Ba1 counts that element's sites, in the structure's order.", "The formation energy is relative to bcc Ba, fcc Rh, fcc Au and tetragonal In.", "Our list of phases has no other structure of this formula, so none was compared."], "caution": "Some of these results are doubtful; see the notes after them.", "structure": {"cell": {"a": 7.703, "b": 9.977, "c": 7.727, "beta": 91.72}, "sites": [["Ba", "2m", 0.2822, 0, 0.7087], ["Ba", "2n", 0.3046, 0.5, 0.6848], ["Ba", "4o", 0.1986, 0.2197, 0.1903], ["Rh", "1a", 0, 0, 0], ["Au", "2l", 0.5, 0.2439, 0.5], ["In", "1b", 0, 0.5, 0]], "relaxed_in": "r²SCAN", "before_relaxation": {"source": "a calculated one from the Alexandria database", "space_group": "P2/m", "cell": {"a": 7.67, "b": 10, "c": 7.831, "beta": 91.16}, "sites": [["Ba", "2m", 0.2624, 0, 0.6879], ["Ba", "2n", 0.2808, 0.5, 0.6618], ["Ba", "4o", 0.2185, 0.2214, 0.1725], ["Rh", "1a", 0, 0, 0], ["Au", "2l", 0.5, 0.2447, 0.5], ["In", "1b", 0, 0.5, 0]]}}, "values": {"formation_energy_eV_per_atom": -0.405, "energy_above_hull_meV_per_atom": 59, "cohesive_energy_eV_per_atom": 2.99, "band_gap_eV": 0.0, "states_at_fermi_level_per_eV_per_atom": 0.84, "unenhanced_sommerfeld_coefficient_mJ_per_K2_per_mol_of_atoms": 1.98, "density_g_per_cm3": 4.78, "volume_Å3_per_atom": 49.46, "magnetic_order": "none", "formation_energy_with_spin_orbit_eV_per_atom": -0.402, "band_gap_with_spin_orbit_eV": 0.0, "states_at_fermi_level_with_spin_orbit_per_eV_per_atom": 0.85, "dimensions_of_bonding": 3, "is_polar": false, "nearest_neighbours_Å": {"Ba–Rh": 3.03, "Ba–Au": 3.29, "Ba–In": 3.43}, "neighbours": {"Ba1": "1 Rh at 3.18 Å and 2 Au at 3.39 Å", "Ba2": "2 Au at 3.31 Å and 1 In at 3.43 Å", "Ba3": "1 Rh at 3.03 Å, 1 Au at 3.29 Å and 1 In at 3.49 Å", "Rh": "6 Ba (4 at 3.03 and 2 at 3.18 Å) [octahedron]", "Au": "6 Ba (2 at 3.29, 2 at 3.31 and 2 at 3.39 Å) [octahedron, angles 79 to 96°]", "In": "6 Ba (2 at 3.43 and 4 at 3.49 Å) [octahedron, angles 74 to 106°]"}, "lowest_mixture_of_other_formulas": [{"formula": "Ba5RhAu2", "space_group": "Pbam", "share_of_atoms": 0.364, "formation_energy_eV_per_atom": -0.512, "structure_is_by_analogy": true}, {"formula": "Ba6RhAu2", "space_group": "P2_1/c", "share_of_atoms": 0.341, "formation_energy_eV_per_atom": -0.472, "structure_is_from": "OQMD"}, {"formula": "Ba28In11", "space_group": "Imm2", "share_of_atoms": 0.295, "formation_energy_eV_per_atom": -0.395, "structure_is_by_analogy": true}], "energy_above_that_mixture_meV_per_atom": 59}, "notes_on_the_results": {"notes": ["Started from a learned potential's guess instead, DFT relaxes the crystal into another form, which isn't clearly lower.", "No moments survive from a start with parallel spins."]}, "run_times": {"relaxation_and_ground_state": ["The learned potential PET-MAD, first guess at the structure, which DFT may not use (12 atoms): 17 s on 4 vCPUs (Intel Xeon).", "r²SCAN single point, 4 runs (12 atoms): from 18 s (60 k-points, light settings) to 51 s (24 k-points, spin-polarised) on 4 vCPUs (AMD EPYC), summing to 2.1 min.", "r²SCAN single point, 3 runs (12 atoms, spin-polarised, light settings): from 18 s to 19 s (both of those: 72 k-points) on 16 vCPUs (AMD EPYC), summing to 55 s.", "r²SCAN relaxation, 10 runs (12 atoms): from 12 s (72 k-points, 2 steps) to 2.4 min (84 k-points, spin-polarised, 7 steps) on 16 vCPUs, summing to 13 min.", "r²SCAN single point with band energies (12 atoms, 90 k-points, bands at 138 k-points): 21 s on 16 vCPUs (AMD EPYC).", "r²SCAN single point with density of states (12 atoms, 45 k-points, 360-point k-mesh for the density of states): 19 s on 16 vCPUs (AMD EPYC).", "r²SCAN+SOC single point with density of states (12 atoms, 45 k-points, 360-point k-mesh for the density of states): 64 s on 16 vCPUs (AMD EPYC).", "Together these used 4.2 vCPU-hours."]}}